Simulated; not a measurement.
{"formula": "Zn2FeCr3O8", "space_group": "R-3m", "property": "band gap", "method": {"name": "HSE06, without phonons or spin–orbit coupling", "program": "dft", "known_error": "In our tests on 44 magnetic insulators of 3d metals, HSE06 missed the measured gap, mostly an edge of absorption, by 0.7 eV on average, and was usually too wide."}, "notes": ["Whether the gap is direct is judged in the zone of the magnetic cell, which is twice as large as the crystal's primitive cell and folds its bands.", "Excitations within a partly filled d shell can absorb light far below this gap.", "The remaining notes are on the crystal's structure and ground state.", "r²SCAN+U can choose the wrong magnetic order, or give one to a crystal that really has none."], "caution": "The crystal's structure or ground state is in some doubt; see the notes after the results.", "structure": {"cell": {"a": 5.903, "c": 14.512}, "sites": [["Zn", "6c", 0, 0, 0.3755], ["Fe", "3a", 0, 0, 0], ["Cr", "9d", 0.5, 0, 0.5], ["O", "6c", 0, 0, 0.239], ["O", "18h", 0.1529, 0.8471, 0.0883]], "relaxed_in": "r²SCAN+U (U = 2.5 eV on Fe and 1 eV on Cr)", "starting_structure": "a calculated one from the Materials Project"}, "values": {"band_gap_eV": 3.37, "gap_type": "direct", "least_direct_gap_eV": 3.37, "sizes_of_the_largest_moments_within_atomic_spheres_μB": {"Fe": 4.04, "Cr": 2.46}}, "ground_state": {"method": "r²SCAN+U", "program": "dft", "energy_above_hull_meV_per_atom": 1, "band_gap_eV": 2.22, "magnetic_order": "antiferromagnetic"}, "notes_on_the_results": {"notes": ["The remaining notes are on the crystal's structure and ground state.", "In its magnetic order, a distortion strains the crystal by up to 0.2% and shifts atoms by up to 0.01 Å, which is averaged out in the structure that is given."]}, "run_times": {"this_property": ["HSE06 single point with band energies (28 atoms, 24 k-points, bands at 6 k-points, spin-polarised): 77 s on 16 vCPUs (AMD EPYC)."]}}